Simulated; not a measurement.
{"material": "amorphous Hf₈₂Lu₁₈ oxynitride with 50% N", "nominal_atomic_percent": {"Hf": 32.44, "Lu": 7.12, "N": 30.22, "O": 30.22}, "how_its_cells_were_made": "The learned potential PET-MAD-S 1.6 cooled 6 melts of about 98 atoms (starting temperature 4400 to 4500 K) at 96 to 99 K/ps, with its pressure corrected to DFT's, to 45% of their starting temperature, and then to 300 K in a few ps. VASP, in r²SCAN+rVV10 without spin, then relaxed each glass's atoms and volume at 0 K. Springs kept the hot anions from pairing. So fast a quench leaves more disorder than a real glass has, and the composition may really crystallise or unmix.", "cell": "Number 6 of 6. One cell's values scatter about the glass's.", "atoms_in_the_cell": {"Hf": 31, "Lu": 7, "N": 29, "O": 29}, "structure": {"method": "A learned potential's quench, last relaxed in r²SCAN+rVV10 by our DFT code.", "cubic_cell_side_angstrom": 11.01, "positions_angstrom": {"Hf": [[6.33, 7.36, 9.82], [2.01, 4.86, 4.41], [9.03, 8.85, 0.94], [3.6, 4.06, 1.46], [6.43, 4.09, 10.03], [6.34, 2.5, 1.84], [10.36, 6.68, 4.05], [1.22, 9.16, 2.97], [10.27, 2.11, 5.29], [0.22, 5.45, 7.05], [8.57, 7.47, 6.79], [0.8, 6.68, 0.91], [0.21, 8.29, 8.91], [5.39, 7.79, 6.4], [3.12, 6.41, 9.22], [2.37, 2.07, 6.18], [4.96, 2.79, 4.62], [4.76, 1.16, 9.27], [1.54, 0.15, 8.37], [7.81, 4.69, 5.08], [10.01, 4.01, 1.99], [4.13, 7.17, 2.94], [9.4, 5.25, 9.79], [2.31, 7.95, 6.35], [7.45, 0.07, 4.27], [7.71, 9.98, 8.63], [4.81, 10.99, 6.22], [10.55, 9.91, 6.0], [4.51, 4.52, 7.37], [7.32, 8.06, 3.95], [9.93, 0.67, 2.49]], "Lu": [[8.49, 1.65, 10.82], [2.98, 9.19, 10.97], [10.04, 2.39, 8.24], [1.38, 3.82, 10.09], [7.05, 2.21, 7.31], [1.28, 0.91, 0.42], [7.07, 5.49, 1.82]], "N": [[6.31, 9.47, 5.04], [1.13, 9.41, 7.43], [2.66, 8.21, 1.88], [8.85, 5.44, 3.25], [3.6, 1.14, 4.98], [9.4, 9.28, 7.68], [6.11, 7.31, 2.47], [6.03, 0.15, 8.05], [7.59, 5.98, 10.68], [6.98, 6.63, 5.52], [3.29, 1.04, 7.73], [9.38, 8.27, 5.05], [6.82, 8.09, 7.97], [1.43, 6.86, 7.97], [10.91, 4.27, 8.59], [5.38, 2.99, 8.61], [10.74, 7.9, 2.32], [1.17, 6.43, 5.26], [3.97, 6.57, 7.23], [5.5, 4.21, 0.85], [9.48, 0.26, 4.65], [6.3, 1.33, 5.36], [8.34, 3.48, 9.38], [3.55, 5.23, 3.09], [0.39, 1.04, 6.75], [3.45, 3.8, 5.73], [8.84, 3.06, 6.24], [0.76, 10.95, 2.3], [10.75, 4.99, 0.31]], "O": [[5.36, 5.62, 9.16], [8.6, 0.82, 8.84], [0.71, 1.73, 9.49], [0.8, 3.58, 5.56], [10.22, 7.67, 10.75], [0.61, 5.15, 2.86], [6.31, 1.7, 10.93], [4.5, 2.44, 2.63], [2.59, 5.41, 0.19], [10.35, 2.54, 3.35], [6.64, 3.77, 3.56], [2.88, 4.43, 8.68], [9.43, 10.71, 0.63], [8.12, 3.49, 1.23], [8.23, 9.45, 2.71], [2.26, 2.74, 0.75], [1.71, 7.59, 10.31], [9.52, 5.71, 5.9], [4.39, 7.92, 10.1], [3.35, 0.26, 10.52], [6.15, 3.96, 6.17], [1.04, 10.03, 10.07], [3.95, 9.26, 6.76], [10.34, 2.08, 0.94], [7.54, 9.05, 10.46], [1.18, 9.18, 4.93], [9.8, 6.65, 8.25], [3.86, 7.7, 4.77], [7.67, 1.06, 2.49]]}}, "density": {"method": "The volume that VASP's r²SCAN+rVV10 gave after the learned potential's quench.", "known_error": "It was 4% from the measured density (root mean square) in 45 oxide glasses and dense films.", "g_per_cm3": 9.49}, "thermal_conductivity": {"method": "Calculated by the harmonic theory of Allen and Feldman, in r²SCAN+rVV10 without spin, by our plane-wave PAW DFT code. That relaxed the cell's atoms again at its volume, to 0.003 eV/Å, and found its force constants by perturbation theory, at 500 eV and Γ. They were interpolated to 4×4×4 wavevectors, with the long-ranged forces of the Born charges. A mode's diffusivity sums its couplings to the others by the heat flux, and we gave that sum's delta function a Gaussian's standard deviation of 1.1 meV, which is four spacings of the lower half of the modes. The modes have Bose–Einstein statistics, and the structure is frozen at every temperature. Anharmonicity, the long free paths of sound waves, any electrons' heat and a film's interfaces are left out.", "known_error": "It usually reads low, and it failed its check on films. For about 55 bulk oxide glasses at room temperature, it gave a median 0.8 of the measured value, and 0.65 to 1.1 for eight in ten. About a quarter of those were measured as diffusivities, which we multiplied by our own heat capacities. For 19 oxide and nitride films the median was 0.8 too, but that range was 0.5 to 1.6, and it predicted the changes between one laboratory's films no better than assuming none. In–Zn and In–Ga–Zn oxides read 0.45 to 0.75, and no oxide of Hf or Zr could be checked. Other temperatures are nearly unchecked, and the cold values can be much lower still, as Si₃N₄'s was at 100 K.", "at_300_k_w_per_m_k": 0.726, "along_x_y_and_z_at_300_k_w_per_m_k": [0.721, 0.738, 0.719], "by_temperature_w_per_m_k": {"100 K": 0.393, "150 K": 0.512, "200 K": 0.605, "250 K": 0.675, "300 K": 0.726, "400 K": 0.791, "500 K": 0.828, "600 K": 0.85}}, "dielectric_response": {"method": "Perturbation theory in r²SCAN+rVV10 by our DFT code, on a shifted 2×2×2 mesh, with the ions' part from the harmonic modes at Γ. One soft mode can dominate that part in a cell.", "known_error": "These weren't themselves checked against measurements. In 356 oxide cells both constants were a median 2% above those of a method in VASP, whose static constant erred by about 25% against measured oxides. That one was 1.6 to 1.8 times too high for five of nine films with much La or Zr, and only 0.4 to 0.6 of the four highest measured constants, those of Nb₂O₅, SrTa₂O₆, LaLuO₃ and a bismuth borate.", "electronic_dielectric_constant": 5.41, "static_dielectric_constant": 18.2, "mean_born_charges_e": {"Hf": 4.58, "Lu": 3.62, "N": -3.14, "O": -2.63}}, "run_times": ["r²SCAN+rVV10 relaxation, perturbation theory with a field and Allen–Feldman sums in our DFT code (96 atoms): 884 s on 16 vCPUs (AMD EPYC)."]}